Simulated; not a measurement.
{"material": "amorphous SiO₂/largely crystalline HfO₂ with an oxide layer of 50% C and 50% Dy", "family": "dipole layers between amorphous silica and largely crystalline hafnia", "design": {"dopant": "Dy", "codopant": "C", "share": 50}, "added_cations_1e14_per_cm2": {"C": 3.63, "Dy": 3.63}, "method": "Learned potentials made this structure. NEP89 quenched the two films, and PET-MAD relaxed them, and then, with every mass set to 25 u, melted the middle of the stack at 5000 K, held it at 3200 K for 4.5 ps, cooled it to 1400 K in 9 ps and then to 100 K, and relaxed it. r²SCAN in our DFT code at 500 eV (PAW, Γ point, dipole correction) then relaxed it for up to 12 steps, towards 0.12 eV/Å. Atoms tagged 0 stayed where the potentials put them, and those tagged 2 moved as one body. The undoped stacks' and crystalline oxides' values were calculated beforehand in our DFT code, with the same PAW files. A threshold shift is the vacuum step of a blank, which is the same stack with a layer of HfO₂, less this stack's. The learned potential is poor for open 4f shells, so it melted Y in place of Dy, and only the DFT relaxation tells the two apart. There Dy is trivalent, with its 4f electrons held in the core, so their levels are left out of the gap. In trials with C alone, no chain of bonds joined the silica to the hafnia in 12 of 16 cells. The shift of such a cell is that of two separate faces with the oxide between them, and not of a bonded gate stack. About half of the carbon was free CO₂.", "check_against_measurements": "This method missed its check: for six elements, differences between mean shifts were 0.32 V off, where 0.25 was allowed and predicting no change gives 0.44. That supports a large change's direction, and not its size. The other quantities are unchecked. No measured shift was compared for C. Measured with Dy alone, in other stacks: about −0.25 V from a 1 nm cap, of which an unknown share reached the interface (Van Elshocht et al., Journal of Vacuum Science and Technology B 27, 209, 2009).", "limits": "There is no silicon channel, gate metal or fixed charge, and the layer was put at the interface by hand. The potentials have no explicit long-range electrostatics. PET-MAD's energies favour large dipoles more than r²SCAN's do, so it probably exaggerates differences between layers. The slab's free faces can set its gap. The melt's height is fixed by an assumed volume for each oxide, which the added thickness mostly repeats.", "note": "This is one small glass. Its step scatters from glass to glass by 0.6 to 1.2 V, depending on the layer, so only the mean of many is a prediction. A state's shares are as our DFT code divides it among the atoms, and another division would give other shares.", "caution": "Some of these results are doubtful; see the notes after them.", "zero_of_the_shifts": "The blank only adds HfO₂ to HfO₂, which should shift nothing, yet its vacuum step lies 0.26 ± 0.05 V from that of the stack with no layer, for an unknown cause. So the zero of these shifts is unsure by about that much, and those from the blank were mostly more negative than the measured ones.", "threshold_shift_of_all_cells_V": {"mean": -0.302, "standard_error": 0.087, "cells": 124, "mean_from_the_stack_with_no_layer": -0.033}, "r2SCAN": {"vacuum_step_hafnia_less_silica_eV": -2.679, "slab_gap_eV": 3.562, "highest_filled_state_shares": {"O": 0.95, "Si": 0.04, "Hf": 0.0, "C": 0.0, "Dy": 0.01}, "lowest_empty_state_shares": {"O": 0.4, "Si": 0.0, "Hf": 0.6, "C": 0.0, "Dy": 0.0}, "threshold_shift_V": 1.251, "largest_force_left_eV_per_angstrom": 2.38, "dopants": {"C": {"effective_coordination_number": 2.63, "oxygen_bond_angstrom": 1.246, "share_of_its_oxygens_on_Si": 0.0, "share_of_its_oxygens_on_Hf": 0.55}, "Dy": {"effective_coordination_number": 5.91, "oxygen_bond_angstrom": 2.276, "share_of_its_oxygens_on_Si": 0.28, "share_of_its_oxygens_on_Hf": 0.39}}, "Si_O_Si_bridges": 48, "oxygens_on_one_Si": 1, "O_O_bonds": 0}, "structure_from_the_learned_potentials": {"cell_angstrom": [10.5, 10.5, 30.0], "elements": "O Si Si Si O O O Si O O O Si Si O Si O Si Si Si O Si O O Si O O O Si Si O O O O O Si O O Si O O Si O O O O Si O O Si O O O O Si O Si O O O Si Si O O Si O O O O O O O O O O O O O O O Hf O O O Hf O O O Hf O O Hf O Hf O O O O Hf O O O Hf O O Hf O O Hf Hf Hf O O O Hf O Hf O O O O O Hf Hf Hf Hf O O O Hf Hf O O Hf O O O Hf Hf Hf O Hf O O O O C O C O O O O O O O Dy Dy Dy O O C O O Dy C O", "tags": "0011110000011011100100011010011000111010011111001101010011111000110111101221211111121212122121112112222112212112212122121212211112221222112122211111111111111111111111", "positions_angstrom": [[3.377, 3.662, 5.989], [4.443, 4.417, 6.973], [7.197, 6.633, 9.125], [3.814, 1.172, 12.315], [7.717, 6.944, 12.357], [1.381, 6.583, 12.156], [4.053, 10.207, 8.438], [3.452, 9.07, 7.435], [10.32, 10.194, 5.803], [0.429, 7.787, 7.086], [9.6, 4.135, 7.301], [4.7, 8.834, 12.39], [4.914, 10.404, 9.822], [0.727, 4.237, 5.345], [4.723, 3.97, 12.629], [4.251, 1.062, 10.744], [0.201, 7.167, 11.233], [1.226, 7.245, 8.434], [0.24, 4.218, 8.419], [3.348, 4.891, 12.862], [5.361, 7.169, 6.917], [0.87, 9.965, 8.258], [9.397, 2.346, 5.312], [8.248, 8.305, 11.476], [0.804, 1.229, 10.08], [4.699, 8.564, 6.531], [8.266, 1.86, 10.871], [9.644, 3.925, 5.714], [10.428, 0.563, 8.933], [3.462, 6.857, 18.981], [9.074, 10.378, 9.467], [4.219, 6.012, 6.85], [7.773, 5.666, 7.945], [6.551, 6.678, 5.925], [1.395, 2.238, 11.193], [4.839, 3.817, 11.003], [9.938, 3.664, 9.724], [0.819, 9.331, 6.758], [4.539, 2.395, 13.109], [2.749, 7.837, 8.273], [1.814, 3.294, 6.192], [7.997, 7.841, 9.901], [2.234, 1.46, 12.311], [4.059, 10.223, 13.015], [5.906, 4.75, 13.324], [2.946, 6.196, 11.971], [6.019, 4.172, 6.58], [0.948, 5.666, 8.531], [7.834, 0.389, 10.362], [6.449, 0.371, 9.518], [9.992, 1.498, 7.679], [9.818, 8.36, 11.897], [1.41, 1.772, 5.782], [3.623, 4.218, 10.022], [2.364, 9.515, 6.307], [7.235, 5.285, 6.435], [3.774, 7.501, 12.451], [2.289, 3.356, 10.425], [9.631, 5.984, 10.939], [9.278, 3.101, 11.125], [8.127, 5.601, 11.466], [4.112, 3.984, 8.498], [5.928, 7.349, 8.445], [10.37, 1.303, 6.098], [6.993, 5.549, 10.314], [0.098, 2.786, 12.0], [1.483, 3.366, 7.79], [7.677, 9.813, 11.598], [4.956, 9.084, 10.789], [8.361, 4.116, 12.01], [3.245, 5.776, 10.408], [8.346, 4.826, 5.319], [7.804, 0.712, 15.381], [3.389, 5.316, 22.871], [10.388, 0.065, 22.868], [8.689, 1.432, 20.958], [6.888, 7.843, 22.68], [5.084, 3.984, 20.707], [0.05, 1.63, 19.106], [3.358, 8.11, 20.592], [5.085, 6.696, 21.041], [1.716, 1.441, 21.028], [3.273, 9.468, 19.075], [10.389, 3.842, 24.256], [10.417, 9.613, 18.875], [8.637, 2.548, 24.628], [8.568, 3.923, 20.752], [1.638, 1.178, 23.15], [3.356, 1.523, 18.989], [5.138, 7.8, 24.636], [3.389, 3.84, 24.253], [6.744, 6.826, 19.048], [5.14, 1.177, 23.15], [6.826, 1.261, 19.127], [1.7, 6.72, 21.006], [0.003, 9.929, 15.943], [3.387, 2.589, 22.667], [8.835, 0.49, 19.094], [5.06, 1.466, 21.017], [1.642, 4.988, 24.687], [3.388, 0.062, 22.864], [8.638, 6.434, 23.167], [1.638, 2.548, 24.621], [4.951, 7.69, 15.696], [1.505, 5.529, 19.331], [8.639, 10.245, 24.684], [10.389, 5.318, 22.875], [6.885, 8.013, 20.628], [10.388, 9.097, 24.263], [1.625, 0.23, 19.303], [5.308, 9.234, 20.419], [5.138, 2.547, 24.622], [10.381, 2.593, 22.669], [8.556, 5.465, 19.14], [5.139, 4.987, 24.686], [10.314, 8.222, 20.495], [10.38, 7.844, 22.681], [8.636, 7.802, 24.642], [8.074, 9.966, 17.248], [6.887, 2.591, 22.668], [8.776, 6.05, 17.345], [8.638, 1.181, 23.153], [6.865, 2.795, 20.519], [5.141, 6.429, 23.164], [6.89, 3.84, 24.255], [8.416, 9.248, 20.255], [1.563, 9.267, 20.802], [6.852, 4.248, 18.95], [4.996, 0.278, 19.089], [3.389, 9.096, 24.259], [6.89, 5.316, 22.872], [1.64, 10.243, 24.681], [10.37, 2.97, 20.587], [5.137, 10.243, 24.682], [1.636, 7.801, 24.634], [8.64, 4.989, 24.688], [5.233, 5.466, 19.327], [3.376, 2.784, 20.588], [6.889, 9.095, 24.262], [1.697, 4.017, 20.748], [1.639, 6.43, 23.164], [6.889, 0.063, 22.868], [3.386, 7.841, 22.679], [8.671, 6.738, 20.94], [5.948, 8.569, 13.348], [1.083, 9.523, 16.396], [5.778, 2.598, 16.194], [8.236, 0.64, 16.548], [4.518, 5.097, 17.175], [5.134, 9.973, 17.281], [0.089, 6.991, 18.985], [7.027, 4.512, 15.819], [10.364, 4.419, 19.08], [3.326, 4.277, 18.826], [0.753, 7.799, 9.868], [3.529, 8.317, 17.113], [6.338, 6.573, 14.429], [9.4, 7.965, 16.77], [8.751, 1.566, 17.227], [7.805, 7.91, 15.35], [6.404, 3.546, 15.998], [2.247, 5.245, 17.172], [1.972, 10.251, 17.002], [6.324, 9.475, 15.452], [3.358, 4.847, 17.59], [1.336, 8.217, 16.353]]}, "structure_after_r2SCAN": {"cell_angstrom": [10.5, 10.5, 30.0], "elements": "O Si Si Si O O O Si O O O Si Si O Si O Si Si Si O Si O O Si O O O Si Si O O O O O Si O O Si O O Si O O O O Si O O Si O O O O Si O Si O O O Si Si O O Si O O O O O O O O O O O O O O O Hf O O O Hf O O O Hf O O Hf O Hf O O O O Hf O O O Hf O O Hf O O Hf Hf Hf O O O Hf O Hf O O O O O Hf Hf Hf Hf O O O Hf Hf O O Hf O O O Hf Hf Hf O Hf O O O O C O C O O O O O O O Dy Dy Dy O O C O O Dy C O", "tags": "0011110000011011100100011010011000111010011111001101010011111000110111101221211111121212122121112112222112212112212122121212211112221222112122211111111111111111111111", "positions_angstrom": [[3.377, 3.662, 5.989], [4.443, 4.417, 6.973], [7.159, 6.608, 9.194], [3.935, 1.073, 12.238], [7.947, 6.573, 12.508], [1.268, 6.527, 12.084], [4.053, 10.207, 8.438], [3.452, 9.07, 7.435], [10.32, 10.194, 5.803], [0.429, 7.787, 7.086], [9.6, 4.135, 7.301], [4.701, 8.577, 12.055], [4.978, 10.358, 9.732], [0.727, 4.237, 5.345], [4.681, 3.986, 12.632], [4.439, 1.031, 10.707], [0.08, 7.161, 11.165], [1.226, 7.245, 8.434], [0.24, 4.218, 8.419], [3.242, 4.858, 12.833], [5.361, 7.169, 6.917], [0.87, 9.965, 8.258], [9.397, 2.346, 5.312], [7.996, 8.236, 11.855], [0.857, 1.194, 10.049], [4.699, 8.564, 6.531], [8.325, 1.806, 10.799], [9.644, 3.925, 5.714], [10.428, 0.563, 8.933], [3.498, 7.541, 17.737], [9.126, 10.296, 9.491], [4.219, 6.012, 6.85], [7.773, 5.666, 7.945], [6.551, 6.678, 5.925], [1.495, 2.098, 11.208], [4.858, 3.839, 11.013], [10.031, 3.588, 9.734], [0.819, 9.331, 6.758], [4.524, 2.344, 13.053], [2.749, 7.837, 8.273], [1.814, 3.294, 6.192], [7.683, 7.83, 10.226], [2.338, 1.165, 12.247], [4.405, 10.05, 12.865], [5.786, 4.784, 13.387], [2.826, 6.15, 11.946], [6.019, 4.172, 6.58], [0.948, 5.666, 8.531], [7.889, 0.303, 10.378], [6.526, 0.231, 9.479], [9.992, 1.498, 7.679], [9.684, 8.287, 11.906], [1.41, 1.772, 5.782], [3.642, 4.192, 10.028], [2.364, 9.515, 6.307], [7.235, 5.285, 6.435], [3.613, 7.485, 12.436], [2.392, 3.244, 10.496], [9.59, 5.957, 10.71], [9.392, 2.98, 11.12], [8.197, 5.438, 11.388], [4.112, 3.984, 8.498], [5.928, 7.349, 8.445], [10.37, 1.303, 6.098], [7.006, 5.405, 10.293], [0.197, 2.63, 12.018], [1.483, 3.366, 7.79], [7.652, 9.907, 11.732], [4.73, 8.962, 10.512], [8.514, 4.006, 12.0], [3.195, 5.731, 10.404], [8.346, 4.826, 5.319], [7.826, 1.106, 14.215], [3.445, 5.992, 21.605], [10.444, 0.741, 21.602], [8.756, 2.124, 19.721], [6.944, 8.52, 21.415], [5.122, 4.678, 19.46], [0.107, 2.251, 17.869], [3.444, 8.806, 19.333], [5.132, 7.402, 19.791], [1.779, 2.133, 19.764], [3.378, 10.155, 17.832], [10.445, 4.518, 22.991], [10.52, 10.214, 17.638], [8.693, 3.225, 23.362], [8.65, 4.615, 19.439], [1.694, 1.855, 21.885], [3.42, 2.192, 17.721], [5.194, 8.477, 23.37], [3.445, 4.517, 22.988], [6.845, 7.465, 17.868], [5.196, 1.854, 21.885], [6.922, 1.897, 17.909], [1.678, 7.408, 19.673], [0.106, 10.513, 14.662], [3.443, 3.266, 21.401], [8.908, 1.087, 17.895], [5.115, 2.177, 19.76], [1.698, 5.665, 23.422], [3.444, 0.739, 21.599], [8.694, 7.11, 21.902], [1.694, 3.224, 23.356], [5.407, 8.218, 15.066], [1.564, 6.168, 18.02], [8.695, 10.921, 23.419], [10.445, 5.994, 21.609], [6.959, 8.698, 19.389], [10.444, 9.774, 22.997], [1.705, 0.887, 18.039], [5.41, 9.937, 19.11], [5.195, 3.223, 23.357], [10.437, 3.27, 21.404], [8.627, 6.126, 17.835], [5.195, 5.664, 23.42], [10.401, 8.831, 19.216], [10.436, 8.521, 21.416], [8.692, 8.478, 23.377], [8.161, 10.407, 16.113], [6.943, 3.268, 21.402], [8.42, 6.662, 15.919], [8.694, 1.858, 21.887], [6.927, 3.454, 19.259], [5.197, 7.106, 21.898], [6.946, 4.517, 22.99], [8.535, 9.906, 19.113], [1.642, 9.933, 19.547], [6.91, 4.9, 17.729], [5.085, 0.982, 17.723], [3.445, 9.773, 22.994], [6.947, 5.993, 21.607], [1.696, 10.92, 23.416], [10.426, 3.624, 19.305], [5.194, 10.92, 23.417], [1.692, 8.478, 23.369], [8.696, 5.666, 23.423], [5.297, 6.145, 18.102], [3.446, 3.438, 19.318], [6.945, 9.772, 22.996], [1.733, 4.716, 19.441], [1.695, 7.107, 21.899], [6.946, 0.74, 21.602], [3.442, 8.518, 21.414], [8.757, 7.379, 19.674], [6.177, 8.148, 12.536], [1.18, 10.162, 15.164], [5.787, 2.957, 15.608], [8.3, 1.06, 15.354], [4.705, 5.663, 15.988], [5.184, 10.706, 15.947], [-0.022, 7.554, 17.64], [7.527, 4.401, 15.196], [10.419, 5.036, 17.714], [3.365, 4.964, 17.556], [0.737, 7.82, 9.861], [3.672, 9.034, 15.901], [6.784, 6.616, 14.419], [9.554, 8.593, 15.49], [8.858, 1.998, 15.991], [8.097, 8.436, 14.033], [6.634, 3.672, 15.36], [2.446, 5.966, 15.824], [2.023, 10.931, 15.788], [6.482, 9.823, 14.164], [3.497, 5.509, 16.326], [1.473, 8.862, 15.159]]}, "notes_on_the_results": {"known_limit": "Where our DFT code holds a lanthanide's 4f shell in the core, it uses pslibrary's PAW files with an added f projector. That projector was set by agreement with VASP, so a repeat in VASP isn't wholly independent. "}, "run_times": ["melt and quench of 2 cells with the learned potential PET-MAD, 64 runs (166 atoms): 3,417 to 6,874 s each on 4 vCPUs (AMD EPYC, Intel Xeon).", "r²SCAN relaxation in our DFT code, 124 runs (166 atoms): 164 to 922 s each on 16 vCPUs (AMD EPYC, Intel Xeon).", "HSE06 single point in our DFT code, 4 runs (166 atoms): 474 to 797 s each on 16 vCPUs (AMD EPYC, Intel Xeon)."]}